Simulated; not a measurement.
{"material": "ErPt₃ on Si(001)", "family": "metallic compounds on silicon and germanium", "design": {"semiconductor": "Si", "face": "(001)", "contact": "ErPt3"}, "name": "ErPt₃ on Si(001)", "semiconductor": "Si", "semiconductor_face": "(001)", "contact": "ErPt3", "contact_structure": "relaxed from COD 1524324", "contact_space_group": "Pm-3m", "spin": "none, so any magnetic order is left out", "terminating_element": null, "segregated_element": null, "method": "Periodic cells of alternating semiconductor and contact, each with two interfaces and its own orientation of the contact, which takes the strain. The learned potential PET-MAD chose each cell's endings and arrangement. Our DFT code then relaxed all but the semiconductor's middle in r²SCAN (PAW, 480 eV). That build's own runs of the bulk crystals set its energies and levels against tables of the crystals' lattices, energies of formation and HSE06 band edges. A barrier joins r²SCAN's Fermi level to the bulk's HSE06 band edges through the electrostatic potential in that middle, with spin–orbit coupling in the valence edge. It and the interface energy are means of the cell's two interfaces. The interface energy is against the bulk semiconductor and the strained contact, whose strain energy is the learned potential's, at the chemical potentials given, which are in the middle of any range that is left free, and against the pure element for any added atoms. That with no reservoir has each cell at the potentials that favour it least, of those that the two crystals allow. A relaxation has settled once its forces are under 0.12 eV/Å and the next step promises under 0.03 eV, or once they are under 0.35 eV/Å and two steps have gained under 0.03 eV.", "check_against_measurements": {"summary": "This method failed its comparison with measurements on such contacts. Against published barriers of 12 compound contacts on Si and Ge, half of them sputtered nitrides and most with one reading, it was 0.30 eV off (root mean square). The difference between two contacts was 0.36 eV off, which is worse than the 0.26 eV of predicting none, and had the right sign in only 7 of 18 pairs that differ by 0.2 eV or more. Three of the nitrides, including the worst miss, had an amorphous layer at the interface, which the calculation lacks, but it fails without them too. SiGe and interface energies are unchecked. So these values are this method's, and aren't known to be a real contact's.", "properties": {}}, "notes": ["the 4f electrons of Er are held in the core, as for a trivalent atom", "every interface is clean and at 0 K; the search lets the outer 3 to 4 Å of each crystal mix, which for a reactive metal can take up most or all of the contact, as that may be only 11 Å thick", "the search is short and can miss the lowest arrangement, and the barriers have no image lowering or band bending", "the k-mesh is shifted to leave out the zone's centre, so states at a band's very edge aren't sampled; a negative barrier means that the Fermi level lies in the band, and its size is rough", "VASP supplied the band edges' small steps from the k-mesh to the true extrema, and the spin–orbit shift", "the learned potential was given Y in place of Er"], "caution": "Some of these results are doubtful; see the notes after them.", "electron_barrier_eV": 0.57, "hole_barrier_eV": 0.55, "hse06_band_gap_eV": 1.12, "interface_energy_J_per_m2": -0.62, "interface_energy_with_no_reservoir_J_per_m2": -0.13, "values_are": "means over the cells", "cells_without_a_result": 0, "barrier_standard_error_eV": 0.08, "barrier_standard_error_is": "from the 0.14 eV by which such a contact's cells usually scatter", "chemical_potentials_against_the_elements_eV": {"Si": 0.0, "Er": -2.23, "Pt": -0.74}, "cells": [{"contact_face": "(100)", "contact_strains_percent": [5.8, 5.8], "area_angstrom2": 74.0, "formula": "Er13Pt45Si89", "electron_barrier_eV": 0.42, "hole_barrier_eV": 0.7, "interface_energy_J_per_m2": -0.42, "rough_electron_barriers_at_the_semiconductors_upper_and_lower_faces_from_the_field_in_its_middle_eV": [0.51, 0.33], "k_mesh": [4, 4, 1], "largest_force_eV_per_angstrom": 0.101, "relaxation_settled": true, "thickest_mixed_layer_angstrom": 2.6, "contact_atoms": 58, "contact_atoms_over_3.6_angstrom_from_the_semiconductors": 24, "structure_from_the_learned_potential": {"lattice_angstrom": [[3.846, 7.693, 0.0], [-7.693, 3.846, 0.0], [-3.974, 1.354, 37.774]], "species": ["Pt", "Pt", "Pt", "Pt", "Er", "Er", "Er", "Er", "Si", "Pt", "Si", "Si", "Si", "Pt", "Pt", "Pt", "Pt", "Pt", "Pt", "Si", "Er", "Pt", "Si", "Si", "Si", "Si", "Si", "Si", "Si", "Si", "Si", "Si", "Si", "Si", "Si", "Si", "Si", "Si", "Si", "Si", "Si", "Si", "Si", "Si", "Si", "Si", "Si", "Si", "Si", "Si", "Si", "Si", "Si", "Si", "Si", "Si", "Si", "Si", "Si", "Si", "Si", "Si", "Si", "Si", "Si", "Si", "Si", "Si", "Si", "Si", "Si", "Si", "Si", "Si", "Si", "Si", "Si", "Si", "Si", "Si", "Si", "Si", "Si", "Si", "Si", "Si", "Si", "Si", "Si", "Si", "Si", "Si", "Si", "Si", "Si", "Si", "Si", "Si", "Si", "Si", "Si", "Si", "Pt", "Pt", "Pt", "Pt", "Pt", "Pt", "Pt", "Pt", "Pt", "Si", "Si", "Si", "Si", "Er", "Er", "Er", "Er", "Pt", "Pt", "Pt", "Pt", "Pt", "Pt", "Pt", "Pt", "Pt", "Pt", "Pt", "Pt", "Pt", "Pt", "Pt", "Pt", "Er", "Er", "Er", "Er", "Pt", "Pt", "Pt", "Pt", "Pt", "Pt", "Pt", "Pt"], "cartesian_positions_angstrom": [[-2.258, 7.819, -15.842], [-0.358, 2.048, -15.59], [1.599, 5.866, -15.308], [-4.243, 4.038, -15.214], [0.544, 8.704, -15.125], [-3.219, 10.764, -15.138], [-5.146, 6.893, -15.13], [-1.309, 4.963, -15.051], [-2.509, 7.718, -13.59], [-2.736, 2.984, -13.062], [-0.512, 2.071, -13.339], [1.081, 5.523, -13.119], [-5.053, 4.304, -13.033], [-4.26, 9.163, -12.863], [-3.331, 5.735, -12.436], [-0.692, 6.896, -12.281], [-1.548, 9.665, -12.346], [-7.208, 4.182, -12.039], [-0.401, 4.02, -11.898], [0.655, 8.842, -11.762], [-5.359, 7.364, -11.059], [1.886, 6.97, -11.082], [-3.558, 9.909, -10.593], [-0.151, 2.008, -10.432], [-0.053, 5.637, -10.183], [-3.74, 4.998, -10.184], [-3.906, 2.59, -9.991], [-1.912, 1.966, -8.842], [-5.829, 5.628, -8.908], [1.954, 5.788, -8.897], [-1.987, 9.663, -8.823], [-1.946, 5.713, -8.813], [-5.704, 7.642, -7.581], [1.9, 7.696, -7.504], [-1.95, 7.688, -7.529], [-1.854, 3.84, -7.416], [-5.847, 3.832, -7.413], [-0.026, 7.692, -6.144], [-3.841, 3.847, -6.123], [-3.839, 7.691, -6.138], [-7.755, 3.853, -6.088], [0.078, 3.846, -6.127], [0.0, 9.616, -4.76], [-3.846, 5.77, -4.76], [-3.846, 9.616, -4.76], [0.0, 1.923, -4.76], [0.0, 5.77, -4.76], [1.923, 5.77, -3.4], [-1.923, 1.923, -3.4], [-1.923, 5.77, -3.4], [-1.923, 9.616, -3.4], [-5.77, 5.77, -3.4], [1.923, 7.693, -2.04], [-1.923, 3.846, -2.04], [-1.923, 7.693, -2.04], [-5.77, 3.846, -2.04], [-5.77, 7.693, -2.04], [-3.846, 7.693, -0.68], [-7.693, 3.846, -0.68], [0.0, 3.846, -0.68], [0.0, 7.693, -0.68], [-3.846, 3.846, -0.68], [-3.846, 9.616, 0.68], [0.0, 1.923, 0.68], [0.0, 5.77, 0.68], [0.0, 9.616, 0.68], [-3.846, 5.77, 0.68], [-1.923, 5.77, 2.04], [-1.923, 9.616, 2.04], [-5.77, 5.77, 2.04], [1.923, 5.77, 2.04], [-1.923, 1.923, 2.04], [-1.923, 7.693, 3.4], [-5.77, 3.846, 3.4], [-5.77, 7.693, 3.4], [1.923, 7.693, 3.4], [-1.923, 3.846, 3.4], [0.0, 3.846, 4.76], [0.0, 7.693, 4.76], [-3.846, 3.846, 4.76], [-3.846, 7.693, 4.76], [-3.846, 11.539, 4.76], [0.013, 5.77, 6.132], [0.029, 9.61, 6.135], [-3.837, 5.772, 6.133], [-3.874, 9.618, 6.113], [-0.024, 1.922, 6.105], [-1.937, 9.552, 7.42], [-5.8, 5.794, 7.446], [-1.904, 5.754, 7.497], [1.924, 5.822, 7.526], [-1.89, 1.91, 7.535], [-5.809, 3.811, 8.724], [-1.958, 7.678, 8.833], [1.908, 3.856, 8.856], [-1.885, 3.838, 8.877], [1.943, 7.72, 8.952], [-3.919, 3.608, 10.09], [-3.856, 7.546, 10.204], [-3.68, 11.293, 10.282], [-0.099, 7.87, 10.28], [0.06, 4.125, 10.287], [-5.31, 5.58, 10.549], [1.94, 7.539, 11.635], [-2.078, 3.973, 11.589], [-3.593, 9.349, 11.725], [-0.313, 6.02, 11.763], [-0.102, 9.659, 11.965], [-3.369, 6.411, 12.312], [-7.007, 4.44, 12.443], [0.578, 3.368, 12.485], [-4.583, 4.268, 12.608], [-1.437, 1.926, 12.673], [1.892, 5.361, 12.716], [-1.723, 8.057, 12.684], [-1.5, 4.508, 14.534], [0.576, 8.122, 14.648], [-3.372, 10.173, 14.655], [-5.247, 6.363, 14.672], [-4.352, 3.443, 14.775], [-0.536, 1.609, 14.822], [-2.31, 7.344, 14.83], [1.49, 5.31, 14.961], [-3.365, 5.343, 16.62], [0.452, 3.443, 16.687], [-1.388, 9.207, 16.643], [2.451, 7.267, 16.67], [-0.455, 6.28, 16.684], [-4.26, 8.218, 16.705], [-2.438, 2.505, 16.608], [-6.25, 4.403, 16.62], [-2.385, 7.244, 18.566], [1.492, 5.338, 18.729], [-4.311, 3.396, 18.665], [-0.48, 1.49, 18.563], [-1.452, 4.37, 18.615], [-5.292, 6.268, 18.608], [0.506, 8.248, 18.609], [-3.323, 10.163, 18.638], [-3.345, 5.37, 20.578], [0.426, 3.27, 20.568], [-1.47, 9.105, 20.592], [2.484, 7.417, 20.593], [-0.578, 6.368, 20.54], [-4.182, 8.105, 20.568], [-2.321, 2.444, 20.598], [-6.324, 4.418, 20.639]]}, "structure_relaxed_in_r2scan": {"lattice_angstrom": [[3.846, 7.693, 0.0], [-7.693, 3.846, 0.0], [-4.132, 1.353, 37.555]], "species": ["Pt", "Pt", "Pt", "Pt", "Er", "Er", "Er", "Er", "Si", "Pt", "Si", "Si", "Si", "Pt", "Pt", "Pt", "Pt", "Pt", "Pt", "Si", "Er", "Pt", "Si", "Si", "Si", "Si", "Si", "Si", "Si", "Si", "Si", "Si", "Si", "Si", "Si", "Si", "Si", "Si", "Si", "Si", "Si", "Si", "Si", "Si", "Si", "Si", "Si", "Si", "Si", "Si", "Si", "Si", "Si", "Si", "Si", "Si", "Si", "Si", "Si", "Si", "Si", "Si", "Si", "Si", "Si", "Si", "Si", "Si", "Si", "Si", "Si", "Si", "Si", "Si", "Si", "Si", "Si", "Si", "Si", "Si", "Si", "Si", "Si", "Si", "Si", "Si", "Si", "Si", "Si", "Si", "Si", "Si", "Si", "Si", "Si", "Si", "Si", "Si", "Si", "Si", "Si", "Si", "Pt", "Pt", "Pt", "Pt", "Pt", "Pt", "Pt", "Pt", "Pt", "Si", "Si", "Si", "Si", "Er", "Er", "Er", "Er", "Pt", "Pt", "Pt", "Pt", "Pt", "Pt", "Pt", "Pt", "Pt", "Pt", "Pt", "Pt", "Pt", "Pt", "Pt", "Pt", "Er", "Er", "Er", "Er", "Pt", "Pt", "Pt", "Pt", "Pt", "Pt", "Pt", "Pt"], "cartesian_positions_angstrom": [[-2.096, 7.824, -15.785], [-0.214, 2.044, -15.551], [1.739, 5.859, -15.217], [-4.115, 4.05, -15.094], [0.714, 8.732, -15.114], [-3.116, 10.731, -15.104], [-5.012, 6.904, -15.095], [-1.176, 4.908, -14.984], [-2.353, 7.698, -13.566], [-2.709, 2.933, -12.944], [-0.476, 2.079, -13.305], [1.186, 5.469, -13.069], [-5.028, 4.198, -12.97], [-4.137, 9.047, -12.811], [-3.394, 5.757, -12.476], [-0.636, 6.839, -12.197], [-1.472, 9.604, -12.023], [-7.177, 4.126, -12.052], [-0.259, 3.988, -11.862], [0.793, 8.719, -11.748], [-5.35, 7.436, -10.926], [1.978, 6.834, -11.043], [-3.489, 9.888, -10.575], [-0.082, 1.978, -10.45], [-0.114, 5.589, -10.112], [-3.758, 5.042, -10.21], [-3.932, 2.645, -10.032], [-1.909, 1.949, -8.927], [-5.832, 5.612, -8.909], [1.82, 5.801, -8.813], [-1.973, 9.642, -8.79], [-2.01, 5.729, -8.789], [-5.719, 7.635, -7.578], [1.872, 7.735, -7.5], [-1.96, 7.683, -7.49], [-1.875, 3.813, -7.448], [-5.851, 3.826, -7.404], [-0.031, 7.698, -6.126], [-3.845, 3.842, -6.126], [-3.859, 7.692, -6.128], [-7.77, 3.861, -6.094], [0.054, 3.836, -6.139], [0.0, 9.616, -4.76], [-3.846, 5.77, -4.76], [-3.846, 9.616, -4.76], [0.0, 1.923, -4.76], [0.0, 5.77, -4.76], [1.923, 5.77, -3.4], [-1.923, 1.923, -3.4], [-1.923, 5.77, -3.4], [-1.923, 9.616, -3.4], [-5.77, 5.77, -3.4], [1.923, 7.693, -2.04], [-1.923, 3.846, -2.04], [-1.923, 7.693, -2.04], [-5.77, 3.846, -2.04], [-5.77, 7.693, -2.04], [-3.846, 7.693, -0.68], [-7.693, 3.846, -0.68], [0.0, 3.846, -0.68], [0.0, 7.693, -0.68], [-3.846, 3.846, -0.68], [-3.846, 9.616, 0.68], [0.0, 1.923, 0.68], [0.0, 5.77, 0.68], [0.0, 9.616, 0.68], [-3.846, 5.77, 0.68], [-1.923, 5.77, 2.04], [-1.923, 9.616, 2.04], [-5.77, 5.77, 2.04], [1.923, 5.77, 2.04], [-1.923, 1.923, 2.04], [-1.923, 7.693, 3.4], [-5.77, 3.846, 3.4], [-5.77, 7.693, 3.4], [1.923, 7.693, 3.4], [-1.923, 3.846, 3.4], [0.0, 3.846, 4.76], [0.0, 7.693, 4.76], [-3.846, 3.846, 4.76], [-3.846, 7.693, 4.76], [-3.846, 11.539, 4.76], [0.02, 5.769, 6.13], [0.051, 9.611, 6.125], [-3.834, 5.774, 6.142], [-3.874, 9.618, 6.119], [-0.01, 1.924, 6.099], [-1.916, 9.548, 7.4], [-5.803, 5.8, 7.464], [-1.892, 5.74, 7.497], [1.922, 5.824, 7.54], [-1.872, 1.913, 7.522], [-5.787, 3.796, 8.724], [-1.932, 7.674, 8.815], [1.882, 3.87, 8.89], [-1.849, 3.828, 8.893], [1.955, 7.742, 8.95], [-3.874, 3.543, 10.079], [-3.84, 7.54, 10.151], [-3.661, 11.326, 10.274], [-0.095, 7.906, 10.266], [0.047, 4.1, 10.344], [-5.243, 5.527, 10.521], [1.964, 7.591, 11.559], [-2.108, 4.016, 11.671], [-3.668, 9.364, 11.682], [-0.308, 6.033, 11.72], [-0.094, 9.662, 11.999], [-3.494, 6.53, 12.312], [-6.966, 4.471, 12.451], [0.574, 3.429, 12.644], [-4.49, 4.326, 12.596], [-1.428, 1.939, 12.683], [1.858, 5.47, 12.681], [-1.756, 8.103, 12.644], [-1.498, 4.477, 14.584], [0.547, 8.134, 14.658], [-3.375, 10.167, 14.632], [-5.27, 6.322, 14.703], [-4.375, 3.373, 14.698], [-0.522, 1.585, 14.804], [-2.339, 7.318, 14.758], [1.468, 5.294, 14.887], [-3.381, 5.308, 16.581], [0.449, 3.443, 16.655], [-1.421, 9.178, 16.59], [2.434, 7.241, 16.592], [-0.477, 6.278, 16.63], [-4.28, 8.22, 16.636], [-2.448, 2.494, 16.556], [-6.248, 4.352, 16.584], [-2.41, 7.225, 18.48], [1.468, 5.343, 18.661], [-4.339, 3.385, 18.591], [-0.491, 1.469, 18.467], [-1.46, 4.353, 18.541], [-5.302, 6.26, 18.527], [0.491, 8.249, 18.515], [-3.358, 10.143, 18.559], [-3.346, 5.356, 20.462], [0.434, 3.256, 20.474], [-1.492, 9.088, 20.473], [2.456, 7.437, 20.493], [-0.589, 6.366, 20.42], [-4.201, 8.071, 20.463], [-2.322, 2.438, 20.491], [-6.356, 4.414, 20.517]]}}, {"contact_face": "(100)", "contact_strains_percent": [-5.4, -5.4], "area_angstrom2": 74.0, "formula": "Er16Pt56Si90", "electron_barrier_eV": 0.68, "hole_barrier_eV": 0.43, "interface_energy_J_per_m2": -1.09, "rough_electron_barriers_at_the_semiconductors_upper_and_lower_faces_from_the_field_in_its_middle_eV": [0.51, 0.86], "k_mesh": [4, 4, 1], "largest_force_eV_per_angstrom": 0.152, "relaxation_settled": false, "thickest_mixed_layer_angstrom": 4.5, "contact_atoms": 72, "contact_atoms_over_3.6_angstrom_from_the_semiconductors": 31, "structure_from_the_learned_potential": {"lattice_angstrom": [[3.846, 7.693, 0.0], [-7.693, 3.846, 0.0], [-2.049, 0.955, 39.977]], "species": ["Pt", "Pt", "Pt", "Pt", "Pt", "Er", "Er", "Er", "Er", "Er", "Si", "Si", "Si", "Si", "Pt", "Pt", "Pt", "Pt", "Si", "Pt", "Pt", "Pt", "Si", "Si", "Pt", "Si", "Pt", "Si", "Si", "Pt", "Si", "Si", "Pt", "Si", "Si", "Si", "Si", "Si", "Si", "Si", "Si", "Si", "Si", "Si", "Si", "Si", "Si", "Si", "Si", "Si", "Si", "Si", "Si", "Si", "Si", "Si", "Si", "Si", "Si", "Si", "Si", "Si", "Si", "Si", "Si", "Si", "Si", "Si", "Si", "Si", "Si", "Si", "Si", "Si", "Si", "Si", "Si", "Si", "Si", "Si", "Si", "Si", "Si", "Si", "Si", "Si", "Si", "Si", "Si", "Si", "Si", "Si", "Si", "Si", "Si", "Si", "Si", "Si", "Si", "Si", "Si", "Si", "Si", "Pt", "Pt", "Si", "Pt", "Pt", "Er", "Pt", "Si", "Si", "Pt", "Si", "Si", "Pt", "Pt", "Pt", "Pt", "Si", "Pt", "Si", "Si", "Pt", "Er", "Er", "Er", "Er", "Pt", "Pt", "Er", "Pt", "Pt", "Pt", "Pt", "Pt", "Pt", "Pt", "Pt", "Pt", "Pt", "Pt", "Pt", "Pt", "Pt", "Pt", "Pt", "Er", "Er", "Er", "Er", "Er", "Pt", "Pt", "Pt", "Pt", "Pt", "Pt", "Pt", "Pt", "Pt", "Pt"], "cartesian_positions_angstrom": [[0.362, 8.983, -15.95], [-5.74, 4.504, -15.862], [2.581, 5.974, -15.793], [-0.323, 3.848, -15.778], [-2.694, 6.725, -15.777], [-3.05, 3.988, -15.495], [-0.794, 1.05, -15.419], [-2.354, 9.453, -15.408], [-5.425, 7.147, -14.948], [-0.02, 6.548, -14.736], [-5.374, 4.163, -13.548], [-2.905, 6.395, -13.464], [-0.486, 3.721, -13.426], [2.844, 6.078, -13.456], [-0.249, 9.591, -13.439], [0.332, 1.435, -12.746], [1.709, 7.921, -12.428], [-3.21, 4.262, -12.408], [-1.573, 8.221, -12.183], [-2.8, 10.286, -12.22], [0.93, 5.268, -12.14], [-4.049, 7.799, -11.81], [-1.803, 2.485, -11.66], [1.503, 3.047, -11.605], [-1.584, 6.057, -11.168], [3.348, 7.614, -10.643], [-0.084, 9.559, -10.534], [0.382, 7.252, -10.511], [-3.944, 5.656, -10.475], [-0.083, 2.185, -9.96], [-3.675, 9.26, -9.943], [-0.053, 4.597, -9.84], [1.84, 5.923, -9.171], [-2.178, 1.97, -8.81], [-5.703, 5.742, -8.824], [-2.079, 5.739, -8.798], [-1.688, 9.564, -8.792], [1.994, 3.981, -7.63], [1.877, 7.664, -7.544], [-5.743, 3.818, -7.471], [-1.994, 3.839, -7.436], [-1.872, 7.66, -7.436], [0.03, 7.668, -6.091], [-3.875, 3.852, -6.067], [-3.843, 7.713, -6.137], [-7.715, 3.845, -6.16], [0.043, 3.848, -6.18], [0.0, 9.616, -4.76], [-3.846, 5.77, -4.76], [-3.846, 9.616, -4.76], [0.0, 1.923, -4.76], [0.0, 5.77, -4.76], [1.923, 5.77, -3.4], [-1.923, 1.923, -3.4], [-1.923, 5.77, -3.4], [-1.923, 9.616, -3.4], [-5.77, 5.77, -3.4], [1.923, 7.693, -2.04], [-1.923, 3.846, -2.04], [-1.923, 7.693, -2.04], [-5.77, 3.846, -2.04], [-5.77, 7.693, -2.04], [-3.846, 7.693, -0.68], [-7.693, 3.846, -0.68], [0.0, 3.846, -0.68], [0.0, 7.693, -0.68], [-3.846, 3.846, -0.68], [-3.846, 9.616, 0.68], [0.0, 1.923, 0.68], [0.0, 5.77, 0.68], [0.0, 9.616, 0.68], [-3.846, 5.77, 0.68], [-1.923, 5.77, 2.04], [-1.923, 9.616, 2.04], [-5.77, 5.77, 2.04], [1.923, 5.77, 2.04], [-1.923, 1.923, 2.04], [-1.923, 7.693, 3.4], [-5.77, 3.846, 3.4], [-5.77, 7.693, 3.4], [1.923, 7.693, 3.4], [-1.923, 3.846, 3.4], [0.0, 3.846, 4.76], [0.0, 7.693, 4.76], [-3.846, 3.846, 4.76], [-3.846, 7.693, 4.76], [-3.846, 11.539, 4.76], [0.037, 5.758, 6.146], [-0.048, 9.611, 6.161], [-3.767, 5.772, 6.081], [-3.89, 9.628, 6.162], [-0.041, 1.921, 6.086], [-5.738, 5.921, 7.293], [-1.875, 5.74, 7.517], [-1.96, 1.866, 7.493], [-1.993, 9.534, 7.565], [1.911, 5.738, 7.597], [-5.636, 4.026, 8.559], [-1.6, 3.768, 8.824], [1.559, 7.678, 8.916], [-5.617, 7.614, 8.932], [-1.981, 7.495, 9.07], [-3.952, 4.571, 10.156], [-2.575, 2.689, 10.762], [0.178, 3.45, 10.33], [-7.081, 4.999, 10.246], [-3.857, 6.96, 10.518], [-0.205, 7.874, 10.558], [-2.347, 9.883, 10.696], [2.53, 7.844, 11.044], [2.207, 5.764, 12.028], [-1.94, 6.912, 12.034], [-5.469, 4.89, 12.112], [-3.828, 3.25, 12.669], [-0.887, 3.295, 12.603], [1.5, 3.653, 12.844], [-3.551, 8.733, 13.016], [0.016, 5.983, 13.068], [-0.693, 8.79, 13.263], [1.507, 7.892, 13.409], [-0.195, 1.235, 13.594], [-4.09, 6.462, 13.419], [-2.433, 10.766, 13.566], [-2.39, 4.76, 13.71], [-2.623, 2.261, 15.513], [0.136, 4.197, 15.471], [-2.068, 7.144, 15.507], [-4.365, 10.54, 15.61], [-4.774, 7.698, 15.582], [0.668, 7.098, 15.65], [-5.262, 4.998, 15.575], [-1.607, 9.981, 15.738], [-0.908, 5.79, 17.71], [-3.227, 8.85, 17.72], [2.18, 8.168, 17.766], [-3.95, 3.506, 17.766], [-6.312, 6.572, 17.714], [-3.617, 6.164, 17.736], [1.762, 5.422, 17.681], [-0.498, 8.499, 17.744], [-6.664, 3.874, 17.785], [-1.267, 3.138, 17.764], [-2.433, 4.654, 19.896], [-4.754, 7.731, 19.906], [0.621, 6.965, 19.939], [-1.684, 10.017, 19.928], [-0.123, 1.57, 19.89], [-2.065, 7.336, 19.928], [-4.393, 10.405, 19.961], [-2.823, 1.958, 19.996], [-5.125, 5.035, 19.978], [0.265, 4.279, 19.972], [-0.907, 5.806, 22.151], [-3.24, 8.843, 22.134], [2.165, 8.118, 22.179], [-3.955, 3.496, 22.13], [-6.278, 6.589, 22.135], [-3.578, 6.193, 22.147], [1.765, 5.406, 22.216], [-0.537, 8.465, 22.127], [-6.687, 3.869, 22.093], [-1.265, 3.143, 22.182]]}, "structure_relaxed_in_r2scan": {"lattice_angstrom": [[3.846, 7.693, 0.0], [-7.693, 3.846, 0.0], [-2.357, 0.691, 39.815]], "species": ["Pt", "Pt", "Pt", "Pt", "Pt", "Er", "Er", "Er", "Er", "Er", "Si", "Si", "Si", "Si", "Pt", "Pt", "Pt", "Pt", "Si", "Pt", "Pt", "Pt", "Si", "Si", "Pt", "Si", "Pt", "Si", "Si", "Pt", "Si", "Si", "Pt", "Si", "Si", "Si", "Si", "Si", "Si", "Si", "Si", "Si", "Si", "Si", "Si", "Si", "Si", "Si", "Si", "Si", "Si", "Si", "Si", "Si", "Si", "Si", "Si", "Si", "Si", "Si", "Si", "Si", "Si", "Si", "Si", "Si", "Si", "Si", "Si", "Si", "Si", "Si", "Si", "Si", "Si", "Si", "Si", "Si", "Si", "Si", "Si", "Si", "Si", "Si", "Si", "Si", "Si", "Si", "Si", "Si", "Si", "Si", "Si", "Si", "Si", "Si", "Si", "Si", "Si", "Si", "Si", "Si", "Si", "Pt", "Pt", "Si", "Pt", "Pt", "Er", "Pt", "Si", "Si", "Pt", "Si", "Si", "Pt", "Pt", "Pt", "Pt", "Si", "Pt", "Si", "Si", "Pt", "Er", "Er", "Er", "Er", "Pt", "Pt", "Er", "Pt", "Pt", "Pt", "Pt", "Pt", "Pt", "Pt", "Pt", "Pt", "Pt", "Pt", "Pt", "Pt", "Pt", "Pt", "Pt", "Er", "Er", "Er", "Er", "Er", "Pt", "Pt", "Pt", "Pt", "Pt", "Pt", "Pt", "Pt", "Pt", "Pt"], "cartesian_positions_angstrom": [[0.497, 8.938, -15.823], [-5.619, 4.457, -15.96], [2.681, 5.864, -15.826], [-0.175, 3.755, -15.868], [-2.618, 6.657, -15.707], [-2.931, 3.93, -15.543], [-0.628, 0.96, -15.531], [-2.258, 9.405, -15.57], [-5.322, 7.043, -14.882], [0.061, 6.429, -14.846], [-5.463, 4.086, -13.716], [-2.856, 6.328, -13.415], [-0.266, 3.61, -13.574], [2.86, 6.049, -13.541], [-0.292, 9.638, -13.399], [0.442, 1.421, -12.764], [1.766, 7.97, -12.585], [-3.647, 4.417, -12.211], [-1.503, 8.354, -11.926], [-2.86, 10.278, -12.283], [0.939, 5.299, -12.285], [-3.987, 7.769, -11.7], [-2.012, 2.695, -12.273], [1.502, 3.11, -11.618], [-1.586, 6.106, -11.263], [3.339, 7.666, -10.761], [0.152, 9.57, -10.489], [0.513, 7.214, -10.648], [-3.993, 5.74, -10.223], [-0.211, 2.24, -10.097], [-3.639, 9.34, -9.916], [-0.098, 4.673, -9.92], [1.852, 5.885, -9.179], [-2.071, 1.933, -8.69], [-5.909, 5.803, -8.816], [-2.1, 5.765, -8.798], [-1.603, 9.611, -8.849], [1.964, 3.998, -7.594], [1.886, 7.614, -7.501], [-5.761, 3.843, -7.501], [-1.978, 3.866, -7.398], [-1.859, 7.704, -7.469], [0.024, 7.66, -6.092], [-3.889, 3.869, -6.076], [-3.842, 7.706, -6.154], [-7.71, 3.823, -6.15], [0.04, 3.86, -6.152], [0.0, 9.616, -4.76], [-3.846, 5.77, -4.76], [-3.846, 9.616, -4.76], [0.0, 1.923, -4.76], [0.0, 5.77, -4.76], [1.923, 5.77, -3.4], [-1.923, 1.923, -3.4], [-1.923, 5.77, -3.4], [-1.923, 9.616, -3.4], [-5.77, 5.77, -3.4], [1.923, 7.693, -2.04], [-1.923, 3.846, -2.04], [-1.923, 7.693, -2.04], [-5.77, 3.846, -2.04], [-5.77, 7.693, -2.04], [-3.846, 7.693, -0.68], [-7.693, 3.846, -0.68], [0.0, 3.846, -0.68], [0.0, 7.693, -0.68], [-3.846, 3.846, -0.68], [-3.846, 9.616, 0.68], [0.0, 1.923, 0.68], [0.0, 5.77, 0.68], [0.0, 9.616, 0.68], [-3.846, 5.77, 0.68], [-1.923, 5.77, 2.04], [-1.923, 9.616, 2.04], [-5.77, 5.77, 2.04], [1.923, 5.77, 2.04], [-1.923, 1.923, 2.04], [-1.923, 7.693, 3.4], [-5.77, 3.846, 3.4], [-5.77, 7.693, 3.4], [1.923, 7.693, 3.4], [-1.923, 3.846, 3.4], [0.0, 3.846, 4.76], [0.0, 7.693, 4.76], [-3.846, 3.846, 4.76], [-3.846, 7.693, 4.76], [-3.846, 11.539, 4.76], [0.052, 5.761, 6.105], [-0.006, 9.626, 6.182], [-3.795, 5.766, 6.085], [-3.888, 9.634, 6.138], [-0.04, 1.914, 6.098], [-5.758, 5.909, 7.323], [-1.859, 5.751, 7.452], [-1.915, 1.923, 7.571], [-1.994, 9.574, 7.52], [1.912, 5.766, 7.563], [-5.653, 4.016, 8.628], [-1.358, 3.896, 8.813], [1.524, 7.68, 8.93], [-5.624, 7.665, 8.886], [-1.961, 7.524, 8.938], [-3.836, 4.415, 10.082], [-2.334, 2.509, 10.498], [0.313, 3.604, 10.491], [-7.11, 4.977, 10.449], [-3.813, 6.834, 10.317], [-0.299, 8.007, 10.51], [-2.684, 9.767, 10.555], [2.504, 7.53, 11.037], [1.939, 5.205, 11.578], [-1.967, 6.78, 11.819], [-5.367, 4.514, 12.09], [-3.821, 2.706, 12.296], [-1.034, 3.006, 12.587], [1.385, 3.244, 13.042], [-3.769, 8.481, 12.846], [-0.184, 5.554, 12.828], [-0.873, 8.478, 13.239], [1.333, 7.504, 13.227], [-0.358, 0.902, 13.524], [-4.146, 6.218, 13.398], [-2.58, 10.468, 13.467], [-2.7, 4.356, 13.615], [-2.797, 1.911, 15.369], [-0.068, 3.941, 15.408], [-2.255, 6.842, 15.478], [-4.548, 10.192, 15.495], [-4.951, 7.396, 15.469], [0.476, 6.767, 15.401], [-5.448, 4.701, 15.501], [-1.786, 9.67, 15.577], [-1.101, 5.457, 17.59], [-3.408, 8.527, 17.59], [1.999, 7.84, 17.585], [-4.134, 3.176, 17.612], [-6.505, 6.256, 17.576], [-3.802, 5.831, 17.605], [1.576, 5.114, 17.54], [-0.678, 8.156, 17.592], [-6.856, 3.55, 17.632], [-1.455, 2.806, 17.601], [-2.626, 4.32, 19.753], [-4.933, 7.4, 19.777], [0.454, 6.622, 19.773], [-1.861, 9.682, 19.784], [-0.314, 1.224, 19.749], [-2.245, 7.014, 19.791], [-4.563, 10.064, 19.805], [-3.017, 1.616, 19.82], [-5.312, 4.702, 19.807], [0.083, 3.938, 19.794], [-1.084, 5.478, 21.913], [-3.415, 8.516, 22.033], [1.964, 7.761, 21.963], [-4.146, 3.157, 21.977], [-6.457, 6.25, 21.934], [-3.778, 5.875, 21.984], [1.577, 5.042, 22.037], [-0.735, 8.15, 21.99], [-6.848, 3.514, 21.93], [-1.45, 2.807, 21.943]]}}, {"contact_face": "(110)", "contact_strains_percent": [0.3, -5.4], "area_angstrom2": 88.8, "formula": "Er17Pt56Si114", "electron_barrier_eV": 0.6, "hole_barrier_eV": 0.52, "interface_energy_J_per_m2": -0.35, "rough_electron_barriers_at_the_semiconductors_upper_and_lower_faces_from_the_field_in_its_middle_eV": [0.51, 0.69], "k_mesh": [6, 2, 1], "largest_force_eV_per_angstrom": 0.066, "relaxation_settled": true, "thickest_mixed_layer_angstrom": 4.8, "contact_atoms": 73, "contact_atoms_over_3.6_angstrom_from_the_semiconductors": 28, "structure_from_the_learned_potential": {"lattice_angstrom": [[3.846, 3.846, 0.0], [-11.539, 11.539, 0.0], [5.244, -5.013, 39.448]], "species": ["Pt", "Pt", "Pt", "Pt", "Pt", "Pt", "Pt", "Pt", "Pt", "Pt", "Pt", "Er", "Er", "Er", "Er", "Si", "Pt", "Si", "Pt", "Pt", "Si", "Er", "Si", "Pt", "Pt", "Pt", "Si", "Si", "Pt", "Si", "Pt", "Pt", "Pt", "Si", "Si", "Si", "Si", "Si", "Si", "Si", "Si", "Si", "Si", "Si", "Si", "Si", "Si", "Si", "Si", "Si", "Si", "Si", "Si", "Si", "Si", "Si", "Si", "Si", "Si", "Si", "Si", "Si", "Si", "Si", "Si", "Si", "Si", "Si", "Si", "Si", "Si", "Si", "Si", "Si", "Si", "Si", "Si", "Si", "Si", "Si", "Si", "Si", "Si", "Si", "Si", "Si", "Si", "Si", "Si", "Si", "Si", "Si", "Si", "Si", "Si", "Si", "Si", "Si", "Si", "Si", "Si", "Si", "Si", "Si", "Si", "Si", "Si", "Si", "Si", "Si", "Si", "Si", "Si", "Si", "Si", "Si", "Si", "Si", "Si", "Si", "Si", "Si", "Si", "Si", "Si", "Si", "Si", "Si", "Si", "Pt", "Si", "Si", "Si", "Pt", "Si", "Pt", "Pt", "Pt", "Pt", "Si", "Si", "Si", "Si", "Pt", "Er", "Pt", "Si", "Pt", "Er", "Pt", "Pt", "Si", "Er", "Er", "Si", "Pt", "Pt", "Pt", "Pt", "Pt", "Pt", "Pt", "Pt", "Er", "Er", "Er", "Er", "Pt", "Pt", "Pt", "Pt", "Pt", "Pt", "Pt", "Pt", "Pt", "Pt", "Pt", "Pt", "Er", "Er", "Er", "Er", "Pt", "Pt", "Pt", "Pt"], "cartesian_positions_angstrom": [[-6.252, 8.207, -16.24], [-3.299, 5.239, -16.182], [-9.09, 11.015, -16.167], [-4.376, 10.084, -16.224], [-7.209, 12.89, -16.156], [1.527, 4.145, -16.085], [-1.429, 7.111, -16.11], [-0.372, 2.245, -16.076], [-1.883, 9.561, -14.86], [0.945, 6.669, -14.711], [-7.565, 15.198, -14.63], [-3.947, 7.801, -14.615], [-0.8, 4.549, -14.449], [-6.725, 10.528, -14.464], [-9.531, 13.33, -14.369], [-3.603, 11.328, -14.329], [-5.633, 13.254, -13.944], [2.253, 5.006, -13.734], [-3.362, 5.246, -13.389], [-1.305, 7.126, -13.092], [-10.637, 11.084, -12.434], [-5.851, 5.907, -12.079], [0.894, 3.828, -11.955], [-7.846, 8.076, -11.936], [-4.946, 8.692, -11.926], [-8.193, 11.017, -11.893], [-6.354, 12.397, -11.811], [-3.242, 7.062, -11.771], [-1.193, 2.578, -11.707], [-3.351, 3.726, -11.509], [1.596, 1.667, -11.457], [0.077, 5.493, -10.484], [-7.604, 13.926, -10.368], [-4.051, 10.159, -10.242], [-7.678, 9.56, -10.089], [-0.073, 0.946, -9.968], [-3.685, 5.579, -10.006], [1.813, 5.682, -8.936], [-1.974, 9.658, -8.93], [-9.498, 13.435, -8.892], [-9.673, 9.706, -8.845], [-1.676, 5.714, -8.852], [-5.777, 9.721, -8.757], [-1.92, 7.692, -7.548], [-1.892, 3.784, -7.517], [1.85, 3.793, -7.5], [-5.733, 7.713, -7.508], [-9.573, 11.573, -7.449], [-5.806, 11.642, -7.437], [-7.68, 7.707, -6.138], [-7.694, 11.547, -6.072], [-3.837, 3.854, -6.158], [-3.818, 7.686, -6.134], [-11.561, 11.547, -6.154], [-0.02, 3.823, -6.104], [-7.693, 9.616, -4.76], [-7.693, 13.462, -4.76], [-3.846, 5.77, -4.76], [-3.846, 9.616, -4.76], [0.0, 1.923, -4.76], [0.0, 5.77, -4.76], [-5.77, 5.77, -3.4], [-5.77, 9.616, -3.4], [-1.923, 1.923, -3.4], [-1.923, 5.77, -3.4], [-9.616, 9.616, -3.4], [-9.616, 13.462, -3.4], [-5.77, 7.693, -2.04], [-5.77, 11.539, -2.04], [-1.923, 3.846, -2.04], [-1.923, 7.693, -2.04], [-9.616, 11.539, -2.04], [1.923, 3.846, -2.04], [-3.846, 3.846, -0.68], [-3.846, 7.693, -0.68], [-11.539, 11.539, -0.68], [0.0, 3.846, -0.68], [-7.693, 7.693, -0.68], [-7.693, 11.539, -0.68], [-3.846, 5.77, 0.68], [-3.846, 9.616, 0.68], [0.0, 1.923, 0.68], [0.0, 5.77, 0.68], [-7.693, 9.616, 0.68], [-7.693, 13.462, 0.68], [-1.923, 1.923, 2.04], [-1.923, 5.77, 2.04], [-9.616, 9.616, 2.04], [-9.616, 13.462, 2.04], [-5.77, 5.77, 2.04], [-5.77, 9.616, 2.04], [-1.923, 3.846, 3.4], [-1.923, 7.693, 3.4], [-9.616, 11.539, 3.4], [1.923, 3.846, 3.4], [-5.77, 7.693, 3.4], [-5.77, 11.539, 3.4], [-11.539, 11.539, 4.76], [0.0, 3.846, 4.76], [-7.693, 7.693, 4.76], [-7.693, 11.539, 4.76], [-3.846, 3.846, 4.76], [-3.846, 7.693, 4.76], [0.012, 1.928, 6.14], [-0.01, 5.761, 6.12], [-7.712, 9.618, 6.117], [-7.681, 13.467, 6.134], [-3.87, 5.762, 6.12], [-3.826, 9.617, 6.112], [-5.765, 9.641, 7.421], [-1.948, 5.727, 7.465], [1.912, 5.765, 7.486], [-1.927, 9.589, 7.519], [-9.594, 13.47, 7.513], [-9.615, 9.636, 7.524], [-5.766, 7.745, 8.781], [-5.785, 11.515, 8.836], [-1.934, 7.607, 8.861], [-1.983, 3.832, 8.866], [1.954, 3.865, 8.881], [-9.567, 11.561, 8.921], [-7.679, 7.725, 10.128], [-0.029, 3.838, 10.154], [-3.884, 7.67, 10.177], [0.041, 0.16, 10.237], [-0.057, 7.596, 10.261], [-7.629, 11.4, 10.289], [-3.182, 9.658, 11.336], [-4.655, 5.767, 11.494], [-7.982, 9.474, 11.601], [0.01, 2.091, 11.729], [-0.067, 5.557, 11.758], [-7.478, 12.734, 12.244], [-7.691, 15.084, 12.551], [-6.043, 9.106, 12.675], [-4.037, 7.752, 12.678], [-3.776, 3.958, 12.759], [-4.484, 10.916, 12.946], [1.918, 5.659, 13.101], [1.588, 3.127, 13.199], [-1.978, 6.718, 13.338], [-1.419, 4.243, 13.376], [-9.428, 11.938, 13.422], [-9.502, 9.549, 13.881], [-5.856, 5.845, 14.46], [-5.327, 8.853, 14.912], [-7.726, 8.189, 14.944], [0.284, 3.977, 15.005], [-7.217, 11.261, 15.171], [-9.393, 13.441, 15.228], [-1.959, 5.548, 15.405], [-3.543, 7.439, 15.553], [-0.425, 0.753, 15.654], [0.432, 6.997, 15.676], [-9.316, 9.466, 16.396], [-4.852, 10.883, 16.877], [-6.881, 8.972, 17.148], [-1.975, 7.954, 17.167], [-9.512, 11.659, 17.277], [-7.623, 13.642, 17.266], [-0.98, 3.095, 17.274], [-3.998, 5.904, 17.22], [1.039, 4.945, 17.415], [-4.416, 8.432, 18.629], [-7.147, 11.252, 18.842], [1.476, 2.563, 18.799], [-1.49, 5.497, 18.708], [-6.332, 6.495, 18.644], [-9.07, 9.307, 18.85], [-0.426, 0.654, 18.72], [-3.394, 3.549, 18.749], [-3.887, 6.0, 20.162], [-6.712, 8.835, 20.268], [-9.567, 11.706, 20.313], [-0.984, 3.097, 20.255], [-1.98, 7.904, 20.164], [-4.788, 10.756, 20.293], [-7.651, 13.628, 20.318], [0.934, 5.018, 20.282], [-6.23, 6.419, 21.686], [-9.116, 9.302, 21.839], [-0.469, 0.671, 21.68], [-3.443, 3.633, 21.73], [-4.328, 8.364, 21.776], [-7.163, 11.197, 21.893], [1.452, 2.604, 21.774], [-1.499, 5.537, 21.798]]}, "structure_relaxed_in_r2scan": {"lattice_angstrom": [[3.846, 3.846, 0.0], [-11.539, 11.539, 0.0], [5.225, -5.011, 39.222]], "species": ["Pt", "Pt", "Pt", "Pt", "Pt", "Pt", "Pt", "Pt", "Pt", "Pt", "Pt", "Er", "Er", "Er", "Er", "Si", "Pt", "Si", "Pt", "Pt", "Si", "Er", "Si", "Pt", "Pt", "Pt", "Si", "Si", "Pt", "Si", "Pt", "Pt", "Pt", "Si", "Si", "Si", "Si", "Si", "Si", "Si", "Si", "Si", "Si", "Si", "Si", "Si", "Si", "Si", "Si", "Si", "Si", "Si", "Si", "Si", "Si", "Si", "Si", "Si", "Si", "Si", "Si", "Si", "Si", "Si", "Si", "Si", "Si", "Si", "Si", "Si", "Si", "Si", "Si", "Si", "Si", "Si", "Si", "Si", "Si", "Si", "Si", "Si", "Si", "Si", "Si", "Si", "Si", "Si", "Si", "Si", "Si", "Si", "Si", "Si", "Si", "Si", "Si", "Si", "Si", "Si", "Si", "Si", "Si", "Si", "Si", "Si", "Si", "Si", "Si", "Si", "Si", "Si", "Si", "Si", "Si", "Si", "Si", "Si", "Si", "Si", "Si", "Si", "Si", "Si", "Si", "Si", "Si", "Si", "Si", "Pt", "Si", "Si", "Si", "Pt", "Si", "Pt", "Pt", "Pt", "Pt", "Si", "Si", "Si", "Si", "Pt", "Er", "Pt", "Si", "Pt", "Er", "Pt", "Pt", "Si", "Er", "Er", "Si", "Pt", "Pt", "Pt", "Pt", "Pt", "Pt", "Pt", "Pt", "Er", "Er", "Er", "Er", "Pt", "Pt", "Pt", "Pt", "Pt", "Pt", "Pt", "Pt", "Pt", "Pt", "Pt", "Pt", "Er", "Er", "Er", "Er", "Pt", "Pt", "Pt", "Pt"], "cartesian_positions_angstrom": [[-6.239, 8.21, -16.161], [-3.304, 5.255, -16.137], [-9.089, 11.013, -16.103], [-4.357, 10.107, -16.13], [-7.2, 12.894, -16.099], [1.54, 4.161, -16.033], [-1.404, 7.12, -16.004], [-0.365, 2.257, -16.013], [-1.884, 9.599, -14.79], [0.978, 6.704, -14.618], [-7.542, 15.189, -14.558], [-3.909, 7.802, -14.599], [-0.787, 4.592, -14.453], [-6.738, 10.552, -14.47], [-9.533, 13.338, -14.385], [-3.582, 11.342, -14.25], [-5.572, 13.191, -13.935], [2.244, 4.958, -13.742], [-3.35, 5.288, -13.384], [-1.303, 7.14, -13.058], [-10.6, 11.075, -12.394], [-5.827, 5.893, -12.044], [0.891, 3.864, -11.977], [-7.847, 8.042, -11.892], [-4.988, 8.674, -11.9], [-8.182, 11.071, -11.89], [-6.319, 12.41, -11.782], [-3.249, 7.075, -11.738], [-1.212, 2.612, -11.77], [-3.343, 3.762, -11.505], [1.541, 1.692, -11.457], [0.111, 5.53, -10.455], [-7.641, 13.881, -10.359], [-4.039, 10.117, -10.253], [-7.681, 9.597, -10.109], [-0.084, 0.928, -9.971], [-3.68, 5.573, -9.967], [1.843, 5.653, -8.892], [-1.978, 9.622, -8.917], [-9.531, 13.432, -8.886], [-9.67, 9.723, -8.845], [-1.657, 5.72, -8.847], [-5.779, 9.704, -8.769], [-1.919, 7.672, -7.527], [-1.891, 3.78, -7.525], [1.827, 3.774, -7.479], [-5.747, 7.698, -7.509], [-9.589, 11.577, -7.445], [-5.796, 11.643, -7.459], [-7.687, 7.706, -6.138], [-7.694, 11.546, -6.084], [-3.833, 3.856, -6.156], [-3.828, 7.682, -6.134], [-11.57, 11.547, -6.148], [-0.035, 3.822, -6.092], [-7.693, 9.616, -4.76], [-7.693, 13.462, -4.76], [-3.846, 5.77, -4.76], [-3.846, 9.616, -4.76], [0.0, 1.923, -4.76], [0.0, 5.77, -4.76], [-5.77, 5.77, -3.4], [-5.77, 9.616, -3.4], [-1.923, 1.923, -3.4], [-1.923, 5.77, -3.4], [-9.616, 9.616, -3.4], [-9.616, 13.462, -3.4], [-5.77, 7.693, -2.04], [-5.77, 11.539, -2.04], [-1.923, 3.846, -2.04], [-1.923, 7.693, -2.04], [-9.616, 11.539, -2.04], [1.923, 3.846, -2.04], [-3.846, 3.846, -0.68], [-3.846, 7.693, -0.68], [-11.539, 11.539, -0.68], [0.0, 3.846, -0.68], [-7.693, 7.693, -0.68], [-7.693, 11.539, -0.68], [-3.846, 5.77, 0.68], [-3.846, 9.616, 0.68], [0.0, 1.923, 0.68], [0.0, 5.77, 0.68], [-7.693, 9.616, 0.68], [-7.693, 13.462, 0.68], [-1.923, 1.923, 2.04], [-1.923, 5.77, 2.04], [-9.616, 9.616, 2.04], [-9.616, 13.462, 2.04], [-5.77, 5.77, 2.04], [-5.77, 9.616, 2.04], [-1.923, 3.846, 3.4], [-1.923, 7.693, 3.4], [-9.616, 11.539, 3.4], [1.923, 3.846, 3.4], [-5.77, 7.693, 3.4], [-5.77, 11.539, 3.4], [-11.539, 11.539, 4.76], [0.0, 3.846, 4.76], [-7.693, 7.693, 4.76], [-7.693, 11.539, 4.76], [-3.846, 3.846, 4.76], [-3.846, 7.693, 4.76], [0.016, 1.926, 6.148], [-0.006, 5.767, 6.127], [-7.711, 9.614, 6.114], [-7.673, 13.47, 6.136], [-3.865, 5.757, 6.132], [-3.822, 9.617, 6.113], [-5.764, 9.635, 7.416], [-1.939, 5.741, 7.486], [1.916, 5.779, 7.495], [-1.928, 9.581, 7.528], [-9.582, 13.462, 7.518], [-9.606, 9.627, 7.524], [-5.754, 7.741, 8.778], [-5.794, 11.505, 8.835], [-1.952, 7.614, 8.896], [-1.965, 3.844, 8.889], [1.962, 3.87, 8.872], [-9.535, 11.544, 8.918], [-7.67, 7.656, 10.088], [0.002, 3.844, 10.192], [-3.908, 7.652, 10.224], [0.056, 0.196, 10.193], [-0.05, 7.637, 10.264], [-7.61, 11.362, 10.32], [-3.251, 9.646, 11.424], [-4.731, 5.758, 11.497], [-7.943, 9.397, 11.57], [0.068, 2.074, 11.766], [-0.069, 5.601, 11.784], [-7.439, 12.708, 12.272], [-7.626, 15.074, 12.5], [-6.032, 9.112, 12.732], [-4.032, 7.678, 12.755], [-3.796, 3.969, 12.773], [-4.551, 10.95, 12.98], [1.949, 5.653, 13.098], [1.682, 3.097, 13.231], [-1.956, 6.685, 13.358], [-1.443, 4.236, 13.386], [-9.433, 11.972, 13.458], [-9.488, 9.59, 13.866], [-5.915, 5.825, 14.447], [-5.324, 8.854, 14.957], [-7.716, 8.202, 14.961], [0.332, 4.035, 14.924], [-7.21, 11.31, 15.186], [-9.376, 13.437, 15.262], [-1.93, 5.565, 15.432], [-3.585, 7.406, 15.536], [-0.396, 0.728, 15.677], [0.427, 7.062, 15.665], [-9.323, 9.54, 16.376], [-4.9, 10.937, 16.899], [-6.904, 8.999, 17.146], [-1.994, 7.927, 17.121], [-9.512, 11.692, 17.309], [-7.625, 13.651, 17.291], [-0.973, 3.112, 17.158], [-4.018, 5.904, 17.208], [1.028, 4.963, 17.324], [-4.411, 8.432, 18.596], [-7.17, 11.255, 18.837], [1.441, 2.611, 18.74], [-1.489, 5.486, 18.637], [-6.35, 6.508, 18.567], [-9.105, 9.31, 18.81], [-0.447, 0.689, 18.664], [-3.393, 3.538, 18.662], [-3.877, 5.995, 20.066], [-6.724, 8.839, 20.168], [-9.597, 11.728, 20.214], [-1.005, 3.103, 20.16], [-1.971, 7.901, 20.048], [-4.8, 10.765, 20.2], [-7.683, 13.646, 20.234], [0.919, 5.033, 20.191], [-6.241, 6.424, 21.547], [-9.128, 9.318, 21.722], [-0.484, 0.686, 21.57], [-3.451, 3.637, 21.613], [-4.333, 8.361, 21.647], [-7.177, 11.216, 21.778], [1.432, 2.631, 21.655], [-1.505, 5.537, 21.661]]}}], "notes_on_the_results": {"notes": ["the relaxation of cell 2 stopped before it had settled, so those values aren't a fully relaxed interface's", "in all of its cells the two crystals have mixed, so the interface isn't abrupt: the barrier there is that of the mixed layer found, and not of the contact's own crystal and face, and the interface energy includes the heat of that reaction, as far as this thin cell and short search let it go", "the search could add or remove atoms at the chemical potentials given, as if from a reservoir, and the interface energy includes what that gained; had the two crystals been their only source, with pure elements left over, the same cells would give −0.13 J/m², or less if those elements reacted in turn", "the bulk lattices, and any relaxation that isn't's, with its printed forces, are from older builds, which hold a lanthanide's 4f shell in the core by other PAW files: pslibrary's, with an added f projector"]}, "run_times": ["structure search with the learned potential PET-MAD, 5 runs (122 to 187 atoms): 674 to 1,061 s each on 16 vCPUs (AMD EPYC).", "r²SCAN relaxation in our DFT code, 3 runs (147 to 187 atoms): 244 to 641 s each on 16 vCPUs (AMD EPYC).", "r²SCAN single point of a contact's cell in our DFT code, 3 runs (147 to 187 atoms): 69 to 273 s each on 32 vCPUs (AMD EPYC, Intel Xeon).", "r²SCAN single point of the bulk semiconductor in our DFT code (2 atoms): 5 s on 16 vCPUs (AMD EPYC).", "r²SCAN single points of the bulk references in our DFT code, 2 runs (1 to 2 atoms): 3 to 4 s each on 16 vCPUs (AMD EPYC).", "r²SCAN single points of the bulk references in our DFT code, 2 runs (2 to 4 atoms): 4 to 6 s each on 8 vCPUs (AMD EPYC)."]}